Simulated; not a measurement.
{"formula": "Sr2Au4Zn3Ge", "space_group": "P-4m2", "property": "relaxed structure and formation energy", "method": {"name": "r²SCAN", "program": "our DFT code", "known_error": "On alloys and other crystals with few anions or none in our tests, it missed measured formation enthalpies by 0.05 eV per atom and volumes by 1.5% on average. Its competing phases and elements may have used any of our builds. Put on one zero, their energies agreed within 0.13 meV per atom in nine of ten, but about one magnetic run in fifty ended in another state."}, "notes": ["A learned potential took the relaxation's first steps, and DFT finished it. No distortion of lower symmetry was looked for, except any that an order of spins or orbitals brings, so the crystal may be unstable against one.", "The values with spin–orbit coupling rest on a further run, with no atom moved. All the others leave it out. In our tests on six compounds, our DFT code and VASP differed by 0.01 eV per atom on average in the coupling's effect on the formation energy.", "The hull is built from a list of measured and predicted phases of these elements, in the same method. Most of those were relaxed by a learned potential and then loosely by DFT, which in a few left the potential's cell as it was.", "In our tests the cohesive energies of 22 transition metals missed by 0.4 eV per atom on average, and a compound carries its elements' errors in proportion.", "The states at the Fermi level are averaged over about 0.1 eV.", "A label such as Au1 counts that element's sites, in the structure's order.", "The formation energy is relative to fcc Sr (ferromagnetic in r²SCAN, unlike the real metal; the moments lower that metal by about 8 meV per Sr atom), fcc Au, hcp Zn and diamond Ge.", "Our list of phases has no other structure of this formula, so none was compared."], "values": {"formation_energy_eV_per_atom": -0.547, "energy_above_hull_meV_per_atom": 34, "cohesive_energy_eV_per_atom": 3.1, "band_gap_eV": 0.0, "states_at_fermi_level_per_eV_per_atom": 0.33, "unenhanced_sommerfeld_coefficient_mJ_per_K2_per_mol_of_atoms": 0.77, "density_g_per_cm3": 9.62, "volume_Å3_per_atom": 21.26, "magnetic_order": "none", "formation_energy_with_spin_orbit_eV_per_atom": -0.559, "band_gap_with_spin_orbit_eV": 0.0, "states_at_fermi_level_with_spin_orbit_per_eV_per_atom": 0.32, "dimensions_of_bonding": 3, "is_polar": false, "nearest_neighbours_Å": {"Au–Zn": 2.55, "Au–Ge": 2.62, "Sr–Au": 3.41}, "neighbours": {"Sr": "8 Au (4 at 3.41 and 4 at 3.47 Å), 6 Zn (2 at 3.42 and 4 at 3.48 Å) and 2 Ge at 3.42 Å", "Au1 and Au2": "4 Zn at 2.61 Å, 4 Au at 3.23 Å and 4 Sr at 3.41 Å", "Au3": "3 Zn (1 at 2.55 and 2 at 2.62 Å), 2 Ge at 2.62 Å and 4 Sr at 3.47 Å", "Zn1": "4 Au at 2.62 Å, 4 Ge at 3.23 Å and 4 Sr at 3.42 Å", "Zn2": "5 Au (1 at 2.55 and 4 at 2.61 Å) and 4 Sr at 3.48 Å", "Ge": "4 Au at 2.62 Å, 4 Zn at 3.23 Å and 4 Sr at 3.42 Å"}, "lowest_mixture_of_other_formulas": [{"formula": "Sr2Au6Zn3", "space_group": "R-3c", "share_of_atoms": 0.6, "formation_energy_eV_per_atom": -0.593, "structure_is_from": "the Materials Project"}, {"formula": "SrAuZn2Ge", "space_group": "I4mm", "share_of_atoms": 0.318, "formation_energy_eV_per_atom": -0.531, "structure_is_from": "OQMD"}, {"formula": "Sr2AuGe3", "space_group": "Fmmm", "share_of_atoms": 0.054, "formation_energy_eV_per_atom": -0.722, "structure_is_from": "OQMD"}, {"formula": "SrZnGe", "space_group": "P6_3/mmc", "share_of_atoms": 0.027, "formation_energy_eV_per_atom": -0.63, "structure_is_by_analogy": true}], "energy_above_that_mixture_meV_per_atom": 34}, "structure": {"cell": {"a": 4.573, "c": 10.165}, "sites": [["Sr", "2g", 0, 0.5, 0.2493], ["Au", "1a", 0, 0, 0], ["Au", "1b", 0.5, 0.5, 0], ["Au", "2g", 0, 0.5, 0.6259], ["Zn", "1c", 0.5, 0.5, 0.5], ["Zn", "2g", 0, 0.5, 0.877], ["Ge", "1d", 0, 0, 0.5]], "relaxed_in": "r²SCAN", "before_relaxation": {"source": "a calculated one from the Alexandria database", "space_group": "P-4m2", "cell": {"a": 4.64, "c": 10.242}, "sites": [["Sr", "2g", 0, 0.5, 0.249], ["Au", "1a", 0, 0, 0], ["Au", "1b", 0.5, 0.5, 0], ["Au", "2g", 0, 0.5, 0.6263], ["Zn", "1c", 0.5, 0.5, 0.5], ["Zn", "2g", 0, 0.5, 0.8778], ["Ge", "1d", 0, 0, 0.5]]}}, "notes_on_the_results": {"notes": ["No lower state came from starting with parallel spins."]}, "run_times": {"relaxation_and_ground_state": ["The learned potential PET-MAD, first guess at the structure, which DFT may not use (10 atoms): 10 s on 4 vCPUs (AMD EPYC).", "Our DFT code, r²SCAN single point, 5 runs (10 atoms): from 11 s (144 k-points, light settings) to 25 s (432 k-points) on 4 vCPUs (AMD EPYC), summing to 95 s.", "Our DFT code, r²SCAN relaxation (10 atoms, 192 k-points, 4 steps): 10 s on 16 vCPUs (AMD EPYC).", "Our DFT code, r²SCAN single point with band energies (10 atoms, 216 k-points, bands at 121 k-points): 14 s on 16 vCPUs (AMD EPYC).", "Our DFT code, r²SCAN single point with density of states (10 atoms, 147 k-points, 1,176-point k-mesh for the density of states): 16 s on 16 vCPUs (AMD EPYC).", "Our DFT code, r²SCAN+SOC single point with density of states (10 atoms, 147 k-points, 1,176-point k-mesh for the density of states): 56 s on 16 vCPUs (AMD EPYC).", "Together these used 33 vCPU-minutes."]}}